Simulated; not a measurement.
{"formula": "PuIr4B4", "space_group": "P4_2/n", "property": "orbital make-up of the electronic states", "method": {"name": "r²SCAN, with Löwdin's projections of the states", "program": "our DFT code", "known_error": "In our tests on 61 crystals, our DFT code and VASP agreed within 0.05 eV on a centre and 1 point on a share nine times in ten, but another choice of orbitals often changes a share by 10 to 60% of itself, and typically moves a centre by 0.1 eV, or by 0.3 for an early metal's d and 0.7 for a metal's p."}, "notes": ["Our DFT code projects the states on free atoms' orbitals, made orthogonal by Löwdin's method, and our own script averages over energy, so counts and shares are approximate.", "A shell's centre is the mean energy of the middle 80% of its filled states, over all its element's atoms, and its marks are the means around their 10% and 90% points. Its count includes its share of the bonds, so a formally empty shell has one too.", "Energies are from the Fermi level, and states are counted down to −12 eV, or −17 for Pu 6d and B 2p. A shell may have gaps between its marks, so its centre is a mean and needn't be a level. Weight in a distant band can pull a mark far out, and the centre too.", "In reality the 5f states of Pu are much changed by spin–orbit coupling and by correlation, which are left out, so their figures are only a rough guide.", "Densities of states are of both spins, and are converged to about 5%, except beside narrow peaks and in dips. Those at the Fermi level are averaged over about 0.1 eV, so beside a steep edge they take in its tail.", "The rest of the states lies in shells that aren't named, such as most elements' outer s, or in no orbital, as between the atoms. Most metals' empty p shells aren't projected on, so their neighbours' counts and shares take in part of that weight.", "The d shell of Pu is wide enough to take in part of the neighbours' states, so its weight in the filled states and at the Fermi level can be too high.", "These states are calculated without spin–orbit coupling, which would split Ir 5d.", "The remaining notes are on the crystal's structure and ground state.", "A partly filled 5f shell has several states in r²SCAN, and a calculation can end in one that is up to 0.1 eV per atom above the lowest, with another gap and another ranking of the magnetic orders. In our tests, r²SCAN's volumes for metals with moments on plutonium ran from 6% too small to 10% too large.", "The ground state's moments on plutonium are the spins alone, without the orbital moments that spin–orbit coupling brings. The real moments on plutonium, and their order, may be quite different, and in many such metals they vanish.", "DFT can miss strong correlation in the 5f bands of plutonium, so the real states at the Fermi level may be quite different.", "r²SCAN can give a metal moments that are too large, or that the real one lacks, and can choose the wrong order."], "caution": "The crystal's structure or ground state is in some doubt; see the notes after the results.", "values": {"filled_shells": {"Pu 6d": {"electrons_per_atom": 2.2, "centre_eV": -4.21, "lower_mark_eV": -10.3, "upper_mark_eV": -0.7}, "Pu 5f": {"electrons_per_atom": 5.4, "centre_eV": -1.04, "lower_mark_eV": -2.1, "upper_mark_eV": -0.3}, "Ir 5d": {"electrons_per_atom": 7.8, "centre_eV": -4.13, "lower_mark_eV": -7.4, "upper_mark_eV": -1.4}, "B 2p": {"electrons_per_atom": 2.4, "centre_eV": -5.39, "lower_mark_eV": -8.9, "upper_mark_eV": -2.0}}, "states_at_the_fermi_level_per_eV_per_atom": 0.28, "mean_states_per_eV_per_atom_in_ranges_from_the_fermi_level": {"−1.5 to 0 eV": 0.68, "−0.3 to 0 eV": 0.48, "0 to 0.3 eV": 0.33, "0 to 1.5 eV": 0.46}, "shares_at_the_fermi_level_percent": {"Ir 5d": 45, "Pu 5f": 28, "B 2p": 12, "Pu 6d": 9, "the rest": 6}, "states_at_the_fermi_level_per_eV_per_atom_of_its_element": {"Pu 6d": 0.22, "Pu 5f": 0.71, "Ir 5d": 0.28, "B 2p": 0.079}}, "structure": {"origin_choice": 2, "cell": {"a": 7.656, "c": 3.947}, "sites": [["Pu", "2a", 0.25, 0.25, 0.25], ["Ir", "8g", 0.0904, 0.6404, 0.1416], ["B", "8g", 0.0267, 0.9067, 0.1415]], "relaxed_in": "r²SCAN", "starting_structure": "a calculated one from the Materials Project"}, "ground_state": {"method": "r²SCAN", "program": "our DFT code", "energy_above_hull_meV_per_atom": 0, "magnetic_order": "antiferromagnetic"}, "notes_on_the_results": {"notes": ["Within 1.5 eV of the Fermi level the density of states, per eV and atom and averaged over about 0.1 eV, is highest (1.17) at −1.40 eV. It stays above half of that from −1.88 to −1.18 eV, which reaches beyond those 1.5 eV. Within 1.5 eV of the Fermi level it is lowest (0.28) at the Fermi level.", "The remaining notes are on the crystal's structure and ground state.", "In its magnetic order, a distortion strains the crystal by up to 0.6% and shifts atoms by up to 0.06 Å, which is averaged out in the structure that is given.", "Spin–orbit coupling takes the ground state's density of states at the Fermi level from 0.28 to 0.37 per eV per atom."]}, "run_times": {"this_property": ["Our DFT code, r²SCAN single point with density of states (36 atoms, 144 k-points, 612-point k-mesh for the density of states, spin-polarised): 4.6 min on 16 vCPUs (AMD EPYC)."]}}